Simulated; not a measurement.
{"formula": "Li2B2O4(OH)4", "space_group": "P2_1/c", "property": "phonon spectrum", "method": {"name": "harmonic phonons by finite displacements in r²SCAN+rVV10", "program": "The DFT code for the forces and phonopy 4.13 for the interpolation, with our own scripts for the force constants and sums", "known_error": "In our tests of r²SCAN on insulators without moments, the highest optical frequency at Γ, without any longitudinal shift, was typically 1.3% from the measured one (91 crystals) and the entropy at 298 K 1.2% (62), with nine in ten within about 6 and 4%, but one soft polar mode was 30% too low."}, "notes": ["The force constants are from frozen waves at 8 distinct wavevectors, on a superlattice that is at least 9 Å across.", "The LO–TO splitting is from Born charges and ε∞ found by perturbation theory with r²SCAN.", "The optical frequencies at Γ are without the shift of the longitudinal modes.", "The sums over the modes are given whether or not the crystal survives to each temperature, and leave out anharmonicity and thermal expansion.", "An instability between the calculated wavevectors could be missed, as could a weak one to a uniform strain.", "The Debye temperature is that of a Debye spectrum with the same mean frequency, and can lie far from the usual one, which rests on the sound waves.", "The dispersion's lines are in the reciprocal axes of the conventional cell, and run from Γ up to the wave that doubles the primitive cell. A point with * is interpolated, which is least sure for the lowest branches, and can make a real mode imaginary. At ζ = 0 the longitudinal modes have their shift for that direction. On a superlattice under 10 Å across, a low mode with * can be off by half or more, as one was in our test of HfVGe. Only the lowest and the highest modes are listed, and … stands for the rest.", "Wavevectors q are in the reciprocal axes of the conventional cell.", "The remaining notes are on the crystal's structure and ground state.", "The gap in r²SCAN+rVV10 is typically 20 to 30% too narrow, by our tests."], "caution": "Some of these results are doubtful; see the notes after them.", "values": {"has_imaginary_modes": false, "highest_frequency_cm-1": 3594, "optical_frequencies_at_gamma_cm-1": [87, 121, 126, 141, 147, 178, 185, 187, 199, 227, 232, 237, 260, 262, 276, 284, 284, 301, 302, 315, 318, 323, 337, 358, 384, 390, 408, 411, 423, 425, 427, 430, 449, 455, 463, 491, 500, 502, 519, 535, 540, 543, 549, 554, 558, 567, 570, 577, 590, 660, 677, 680, 681, 719, 747, 752, 756, 783, 785, 814, 815, 844, 862, 871, 874, 908, 910, 924, 952, 965, 967, 981, 986, 1099, 1103, 1115, 1132, 1222, 1229, 1231, 1235, 1290, 1293, 1303, 1306, 3391, 3397, 3411, 3434, 3494, 3494, 3579, 3589], "highest_longitudinal_frequency_at_gamma_cm-1": 3594, "frequencies_at_zone_boundary_cm-1": {"q = (1/2, 0, 0)": [34, 47, 85, 119, 135, 140, 147, 171, 181, 185, 186, 197, 217, 231, 234, 243, 265, 275, 278, 285, 296, 299, 300, 313, 318, 320, 375, 384, 402, 406, 411, 422, 423, 427, 427, 450, 459, 479, 494, 495, 500, 526, 529, 541, 547, 549, 551, 556, 565, 566, 592, 629, 641, 658, 668, 682, 725, 747, 749, 756, 785, 789, 812, 830, 848, 852, 871, 873, 907, 909, 938, 944, 961, 1000, 1012, 1014, 1101, 1106, 1111, 1133, 1216, 1228, 1238, 1242, 1291, 1293, 1305, 1329, 3390, 3401, 3411, 3494, 3494, 3516, 3580, 3588], "q = (0, 1/2, 0)": [67, 67, 87, 87, 110, 110, 131, 131, 176, 176, 188, 188, 241, 241, 250, 250, 265, 265, 293, 293, 299, 299, 311, 311, 333, 333, 381, 381, 400, 400, 417, 417, 430, 430, 449, 449, 459, 459, 499, 499, 510, 510, 536, 536, 551, 551, 558, 558, 561, 561, 587, 587, 670, 670, 678, 678, 733, 733, 753, 753, 785, 785, 824, 824, 852, 852, 874, 874, 909, 909, 946, 946, 958, 958, 989, 989, 1112, 1112, 1129, 1129, 1226, 1226, 1244, 1244, 1295, 1295, 1317, 1317, 3394, 3394, 3424, 3424, 3494, 3494, 3591, 3591], "q = (0, 0, 1/2)": [84, 84, 105, 105, 134, 134, 154, 154, 165, 165, 184, 184, 228, 228, 243, 243, 272, 272, 287, 287, 306, 306, 316, 316, 336, 336, 370, 370, 396, 396, 406, 406, 420, 420, 444, 444, 471, 471, 502, 502, 522, 522, 543, 543, 549, 549, 560, 560, 574, 574, 617, 617, 633, 633, 674, 674, 745, 745, 762, 762, 783, 783, 793, 793, 850, 850, 880, 880, 909, 909, 943, 943, 981, 981, 1009, 1009, 1101, 1101, 1118, 1118, 1223, 1223, 1249, 1249, 1286, 1286, 1299, 1299, 3397, 3397, 3408, 3408, 3549, 3549, 3560, 3560], "q = (1/2, 1/2, 0)": [88, 88, 104, 104, 134, 134, 139, 139, 177, 177, 193, 193, 223, 223, 251, 251, 264, 264, 283, 283, 298, 298, 305, 305, 318, 318, 387, 387, 404, 404, 415, 415, 430, 430, 435, 435, 467, 467, 494, 494, 514, 514, 541, 541, 544, 544, 557, 557, 559, 559, 613, 613, 648, 648, 674, 674, 736, 736, 751, 751, 787, 787, 822, 822, 850, 850, 873, 873, 908, 908, 951, 951, 964, 964, 1017, 1017, 1107, 1107, 1122, 1122, 1209, 1209, 1245, 1245, 1296, 1296, 1320, 1320, 3392, 3392, 3448, 3448, 3494, 3494, 3589, 3589], "q = (0, 1/2, 1/2)": [91, 91, 104, 104, 116, 116, 156, 156, 176, 176, 181, 181, 230, 230, 254, 254, 256, 256, 295, 295, 307, 307, 315, 315, 336, 336, 362, 362, 403, 403, 404, 404, 423, 423, 447, 447, 474, 474, 493, 493, 518, 518, 544, 544, 550, 550, 567, 567, 574, 574, 617, 617, 632, 632, 677, 677, 745, 745, 762, 762, 783, 783, 793, 793, 848, 848, 879, 879, 909, 909, 942, 942, 985, 985, 997, 997, 1103, 1103, 1117, 1117, 1230, 1230, 1242, 1242, 1290, 1290, 1298, 1298, 3397, 3397, 3408, 3408, 3549, 3549, 3558, 3558], "q = (1/2, 0, 1/2)": [96, 96, 132, 132, 145, 145, 163, 163, 167, 167, 189, 189, 223, 223, 240, 240, 260, 260, 276, 276, 299, 299, 309, 309, 328, 328, 371, 371, 401, 401, 408, 408, 417, 417, 446, 446, 478, 478, 500, 500, 522, 522, 531, 531, 551, 551, 569, 569, 575, 575, 619, 619, 640, 640, 655, 655, 747, 747, 765, 765, 782, 782, 787, 787, 859, 859, 878, 878, 908, 908, 960, 960, 983, 983, 1011, 1011, 1092, 1092, 1118, 1118, 1224, 1224, 1247, 1247, 1286, 1286, 1304, 1304, 3397, 3397, 3416, 3416, 3549, 3549, 3560, 3560], "q = (1/2, 1/2, 1/2)": [99, 99, 123, 123, 156, 156, 160, 160, 170, 170, 184, 184, 226, 226, 242, 242, 254, 254, 282, 282, 297, 297, 316, 316, 320, 320, 368, 368, 400, 400, 410, 410, 422, 422, 450, 450, 480, 480, 487, 487, 524, 524, 529, 529, 565, 565, 566, 566, 570, 570, 616, 616, 643, 643, 655, 655, 748, 748, 761, 761, 783, 783, 787, 787, 860, 860, 877, 877, 908, 908, 960, 960, 983, 983, 1006, 1006, 1096, 1096, 1117, 1117, 1224, 1224, 1243, 1243, 1296, 1296, 1299, 1299, 3397, 3397, 3415, 3415, 3549, 3549, 3560, 3560]}, "dispersion_cm-1": {"(ζ, 0, 0)": {"ζ = 0": [0, 0, 0, 87, 121, 126, 141, 147, 178, 185, 187, 199, 229, 237, 257, 260, 262, "…", 3494, 3494, 3516, 3579, 3589], "ζ = 1/4*": [22, 32, 83, 93, 123, 134, 147, 154, 171, 186, 193, 199, 231, 233, 235, "…", 3494, 3494, 3516, 3580, 3589], "ζ = 1/2": [34, 47, 85, 119, 135, 140, 147, 171, 181, 185, 186, 197, 217, 231, 234, "…", 3411, 3494, 3494, 3516, 3580, 3588]}, "(0, ζ, 0)": {"ζ = 0": [0, 0, 0, 87, 121, 126, 141, 147, 178, 185, 187, 199, 227, 232, 250, 260, 262, "…", 3434, 3494, 3494, 3589, 3594], "ζ = 1/4*": [31, 46, 69, 91, 107, 120, 123, 163, 170, 183, 185, 194, 231, 240, 250, "…", 3431, 3494, 3494, 3590, 3593], "ζ = 1/2": [67, 67, 87, 87, 110, 110, 131, 131, 176, 176, 188, 188, 241, 241, 250, 250, 265, 265, 293, 293, 299, 299, 311, 311, 333, 333, 381, 381, 400, 400, "…", 1317, 1317, 3394, 3394, 3424, 3424, 3494, 3494, 3591, 3591]}, "(0, 0, ζ)": {"ζ = 0": [0, 0, 0, 87, 121, 126, 141, 147, 178, 185, 187, 199, 228, 232, 237, 260, 262, "…", 3434, 3494, 3525, 3579, 3589], "ζ = 1/4*": [37, 73, 95, 106, 114, 119, 149, 154, 170, 177, 187, 192, 222, 235, 238, "…", 3423, 3515, 3536, 3572, 3580], "ζ = 1/2": [84, 84, 105, 105, 134, 134, 154, 154, 165, 165, 184, 184, 228, 228, 243, 243, 272, 272, 287, 287, 306, 306, 316, 316, 336, 336, 370, 370, 396, 396, "…", 1299, 1299, 3397, 3397, 3408, 3408, 3549, 3549, 3560, 3560]}}, "density_of_states": {"bin_width_cm-1": 200, "percent_of_modes": [12, 18, 23, 12, 12, 6, 8, 0, 0, 0, 0, 0, 0, 0, 0, 0, 2, 6]}, "mean_frequency_cm-1": 840, "mean_frequency_by_element_cm-1": {"Li": 382, "H": 1705, "B": 871, "O": 515}, "debye_temperature_of_the_mean_frequency_K": 1612, "widest_gap_cm-1": 2061, "branch_groups": [{"branches": 12, "range_cm-1": [0, 199], "kinetic_energy_percent": {"O": 82, "B": 10}}, {"branches": 14, "range_cm-1": [217, 342], "kinetic_energy_percent": {"O": 65, "Li": 29}}, {"branches": 30, "range_cm-1": [357, 683], "kinetic_energy_percent": {"O": 57, "Li": 24, "H": 15}}, {"branches": 8, "range_cm-1": [719, 830], "kinetic_energy_percent": {"O": 51, "H": 43}}, {"branches": 4, "range_cm-1": [844, 880], "kinetic_energy_percent": {"O": 57, "B": 32, "H": 10}}, {"branches": 2, "range_cm-1": [907, 910], "kinetic_energy_percent": {"O": 98}}, {"branches": 6, "range_cm-1": [924, 1034], "kinetic_energy_percent": {"B": 55, "O": 28, "H": 17}}, {"branches": 4, "range_cm-1": [1092, 1134], "kinetic_energy_percent": {"B": 50, "H": 29, "O": 21}}, {"branches": 4, "range_cm-1": [1206, 1259], "kinetic_energy_percent": {"H": 52, "B": 37, "O": 10}}, {"branches": 4, "range_cm-1": [1285, 1329], "kinetic_energy_percent": {"H": 77, "B": 15}}, {"branches": 8, "range_cm-1": [3390, 3594], "kinetic_energy_percent": {"H": 94}}], "zero_point_energy_meV_per_atom": 156.3, "vibrational_free_energy_meV_per_atom": {"50 K": 156, "100 K": 156, "200 K": 151, "298 K": 143, "600 K": 91, "1000 K": -21}, "vibrational_entropy_J_per_K_mol_atoms": {"50 K": 0.5, "100 K": 2.1, "200 K": 6.3, "298 K": 10.6, "600 K": 21.7, "1000 K": 32.1}, "isochoric_heat_capacity_J_per_K_mol_atoms": {"50 K": 1.2, "100 K": 3.7, "200 K": 8.8, "298 K": 12.7, "600 K": 18.8, "1000 K": 21.5}, "isochoric_specific_heat_at_298_K_J_per_g_K": 1.21, "mean_on_site_force_constant_N_per_m": {"Li": 67, "H": 262, "B": 559, "O": 411}, "rms_displacement_along_one_axis_at_298_K_Å": {"Li": 0.123, "H": 0.159, "B": 0.091, "O": 0.102}, "rms_displacement_along_one_axis_at_0_K_Å": {"Li": 0.086, "H": 0.132, "B": 0.055, "O": 0.059}, "rms_displacement_by_axis_at_298_K_Å": {"Li": {"a": 0.142, "b": 0.115, "c": 0.11}, "H": {"a": 0.14, "b": 0.161, "c": 0.173}, "B": {"a": 0.085, "b": 0.089, "c": 0.097}, "O": {"a": 0.096, "b": 0.1, "c": 0.108}}}, "structure": {"cell": {"a": 6.954, "b": 7.775, "c": 4.987, "beta": 98.92}, "sites": [["Li", "4e", 0.0971, 0.1744, 0.0623], ["H", "4e", 0.3439, 0.7207, 0.2603], ["H", "4e", 0.3963, 0.1339, 0.4149], ["B", "4e", 0.2004, 0.5332, 0.0287], ["O", "4e", 0.0528, 0.6235, 0.8231], ["O", "4e", 0.1046, -0.0006, 0.7719], ["O", "4e", 0.2557, 0.127, 0.415], ["O", "4e", 0.3565, 0.6537, 0.0985]], "relaxed_in": "r²SCAN+rVV10", "starting_structure": "a measured one from the Crystallography Open Database"}, "ground_state": {"method": "r²SCAN+rVV10", "program": "dft", "energy_above_hull_meV_per_atom": 97, "magnetic_order": "none"}, "notes_on_the_results": {"notes": ["The zone's boundary is listed only where a wave doubles the cell. The softest mode there has 77% of its kinetic energy on O and 13% on B, and moves the atoms mostly along c.", "The displacements are rough, since they rest on long waves that slide layers, chains or molecules past one another."]}, "run_times": {"this_property": ["r²SCAN+rVV10 single point, 219 runs: from 5 s (32 atoms, 48 k-points) to 21 s (64 atoms, 24 k-points) on 16 vCPUs, summing to 44 min.", "r²SCAN DFPT permittivity and Born charges with their ground state (32 atoms, 45 k-points, further k-points of its own for the field's response): 3 s on one H100 GPU.", "phonopy, phonon spectrum and thermal properties from given force constants (32 atoms): 12 s on 4 vCPUs (AMD EPYC).", "phonopy, phonon density of states from given force constants (32 atoms): 5 s on 4 vCPUs (AMD EPYC).", "phonopy, phonon dispersion from given force constants (32 atoms): 2 s on 4 vCPUs (AMD EPYC).", "Together these used 12 vCPU-hours and 3 s of an H100."]}}